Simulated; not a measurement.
{"material": "amorphous Fe₂₉Co₂₈B₂₆P₁₇", "nominal_atomic_percent": {"B": 26.0, "Co": 28.0, "Fe": 29.0, "P": 17.0}, "how_its_cells_were_made": "The learned potential PET-OMat-S 1.0 cooled 4 melts of about 100 atoms (starting temperature 2300 to 2500 K) at 64 to 69 K/ps, with its pressure corrected to DFT's, to 45% of their starting temperature, and then to 300 K in a few ps. VASP, in r²SCAN at one k-point, with collinear spin from a ferromagnetic start, then relaxed each glass's atoms and volume at 0 K. So fast a quench leaves more disorder than a real glass has, and the composition may really crystallise or unmix.", "cell": "Number 1 of 4. One cell's values scatter about the glass's.", "atoms_in_the_cell": {"B": 25, "Co": 27, "Fe": 28, "P": 16}, "structure": {"method": "A learned potential's quench, relaxed in r²SCAN by VASP.", "cubic_cell_side_angstrom": 9.792, "positions_angstrom": {"B": [[7.91, 6.1, 0.65], [0.02, 5.45, 3.28], [7.79, 7.66, 1.75], [0.83, 4.2, 9.51], [8.78, 2.29, 1.34], [6.85, 4.47, 4.25], [6.12, 4.6, 2.53], [4.69, 8.28, 1.19], [2.53, 5.51, 7.21], [5.17, 7.6, 9.44], [9.21, 3.9, 2.44], [4.18, 7.02, 2.41], [3.68, 7.89, 3.84], [5.76, 0.45, 5.47], [2.43, 0.47, 0.44], [0.61, 3.22, 1.2], [5.6, 2.98, 1.8], [2.54, 3.35, 1.33], [7.08, 7.34, 3.37], [3.52, 8.9, 0.11], [3.96, 2.57, 2.07], [0.22, 7.68, 7.87], [5.47, 0.66, 9.24], [8.55, 1.98, 4.84], [0.39, 8.59, 6.31]], "Co": [[6.62, 6.34, 8.72], [5.46, 6.06, 3.86], [1.87, 7.37, 6.8], [1.69, 8.59, 9.15], [1.8, 8.59, 4.44], [7.1, 4.68, 6.53], [9.65, 7.53, 2.69], [1.96, 2.32, 9.49], [7.49, 0.43, 6.49], [6.29, 8.12, 5.24], [6.82, 4.32, 0.57], [8.1, 7.47, 7.13], [7.36, 0.52, 4.1], [4.19, 1.87, 5.96], [7.03, 1.76, 0.33], [4.5, 0.59, 1.2], [6.57, 8.95, 0.53], [4.08, 9.2, 5.27], [9.52, 9.68, 7.9], [4.16, 6.53, 7.93], [4.64, 2.8, 0.02], [5.05, 3.52, 3.77], [1.32, 6.16, 8.86], [9.69, 0.36, 5.12], [0.04, 5.36, 1.15], [8.73, 2.72, 6.7], [8.67, 0.04, 1.65]], "Fe": [[8.27, 6.41, 4.86], [7.85, 5.53, 2.64], [3.63, 0.64, 8.55], [6.55, 2.58, 5.36], [9.7, 1.97, 3.11], [1.18, 3.95, 7.55], [8.86, 3.97, 4.5], [1.46, 3.98, 3.0], [8.96, 7.74, 9.71], [7.38, 2.87, 2.79], [4.17, 4.39, 6.29], [3.36, 6.82, 0.53], [3.95, 4.77, 1.91], [8.83, 5.34, 8.63], [9.34, 2.5, 9.19], [5.95, 1.87, 7.64], [1.98, 0.22, 6.51], [3.69, 6.66, 5.46], [4.83, 1.2, 3.62], [2.33, 6.38, 3.17], [3.02, 4.52, 9.08], [5.93, 6.6, 1.39], [2.71, 8.81, 2.1], [5.73, 8.75, 7.74], [1.15, 2.57, 5.2], [5.47, 8.63, 3.02], [2.23, 1.5, 2.33], [1.53, 5.04, 5.4]], "P": [[2.72, 0.99, 4.52], [8.34, 8.57, 5.16], [7.52, 0.1, 8.65], [9.27, 4.93, 6.41], [3.56, 2.72, 7.86], [6.54, 0.67, 2.17], [5.87, 6.45, 6.55], [4.97, 5.23, 9.62], [3.28, 4.54, 4.2], [3.54, 8.63, 7.3], [0.65, 6.88, 4.8], [0.77, 1.78, 7.38], [0.59, 9.68, 3.0], [7.38, 3.41, 8.42], [1.24, 7.18, 1.06], [0.4, 0.47, 0.09]]}}, "density": {"method": "The volume that VASP's r²SCAN gave after the learned potential's quench.", "known_error": "Against 31 measured amorphous metals it was 3% high on average, and its root-mean-square error in a change was 9%.", "g_per_cm3": 6.94}}